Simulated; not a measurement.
{"title": "Diffusion of Ir through Ti, as an interstitial", "series": ["Guests in Ti, between the sites", "Ir in elemental metals, between the sites"], "method": "Plane-wave PAW DFT in our DFT code, in a neutral periodic cell of the ideal crystal, of fixed size, at 0 K, with no zero-point energy or spin–orbit coupling. The learned potential PET-OMat-S 1.0 proposed starting structures, and gives none of the values. r²SCAN relaxed them with quicker settings: a 2×2×2 k-mesh, a smearing of 0.2 eV, coarser grids, larger cores for a host's late metals, and plane waves that fade out around 390 eV. r²SCAN's energies are single points at those structures, on a 6×6×5 mesh (interpolated from a coarser one) with that cutoff at 570 eV and a search for lower electronic and magnetic states, and are extrapolated from a smearing of 0.1 eV to none. PBEsol, RPBE and optB86b-vdW gave single points on the coarse mesh, with spin only where r²SCAN has moments and with those structures stretched to each one's own lattice, and take r²SCAN's correction for the mesh.", "search": "The potential found 8 forms and tried 55 paths between them. r²SCAN then made 14 relaxations, screened the saddles that could matter by single points, and made 11 climbing-image elastic bands, from bent starts. No saddle's vibrations were calculated. The search lets the guest push out a host atom that stays near, but adds no other defect to the ideal crystal. This is diffusion through the perfect lattice, while in a real film grain boundaries are often much faster.", "definitions": "The migration barrier is the highest saddle of the lowest path found on which the guest can travel without end, over the defect's lowest form. The highest saddle over the guest's own element is the solution energy plus the barrier. The guest comes from face-centred cubic Ir. A relaxation volume is by how much the defect would swell the crystal at a fixed shape (which the bulk modulus also assumes), and directions are on the conventional cell's three axes.", "known_errors": "Against measurements, the main method's activation energies, by the lower of both routes, were 24% off on average (0.28 eV, and at worst 56% too low, for Ni in Zr) for 5 fast diffusers in Ti and Zr. Differences between guests in one host were off by 0.26 eV, which is 26% of their mean size, and 6 of the 6 over 0.3 eV had the right sign. That misses our mark for the values. The barrier wasn't checked apart from the other terms. In tests, a final mesh 1.6 times as dense moved 9 barriers by 0.01 eV on average (0.4% of their size, and 0.03 eV at most), and 21 vacancies' formation energies by 0.03 eV on average (1.4% of their size, and 0.13 eV at most). Cells of twice the size moved 14 barriers by 0.09 eV on average (3.0% of their size, and 0.39 eV at most), and 12 vacancies' formation energies by 0.07 eV on average (2.3% of their size, and 0.29 eV at most). VASP in our DFT code's place moved 7 barriers by 0.01 eV on average (0.3% of their size, and 0.02 eV at most), and 4 vacancies' formation energies by 0.01 eV on average (0.3% of their size, and 0.02 eV at most). The search can miss a lower path or form. Of 53 routes that a test searched again, twice as hard and with other potentials, 4 ended with a saddle or a resting form over 0.1 eV lower, and 2 with one that much higher, by up to 23% of the barrier. ", "host": {"name": "Ti", "structure": "hexagonal close-packed", "space_group": "P6_3/mmc (194)", "r²SCAN lattice constants, Å": [2.936, 2.936, 4.639], "r²SCAN bulk modulus, GPa": 117, "supercell": "96 sites, at least 11.74 Å from their images"}, "values": {"migration barrier, eV": {"r²SCAN": 0.39, "PBEsol": 0.32, "RPBE": 0.24, "optB86b-vdW": 0.29}, "solution energy, eV": {"r²SCAN": 0.11, "PBEsol": 0.33, "RPBE": 0.41, "optB86b-vdW": 0.3}, "highest saddle over the guest's own element, eV": {"r²SCAN": 0.5, "PBEsol": 0.65, "RPBE": 0.65, "optB86b-vdW": 0.59}, "highest saddle over the guest on a host's site, eV": {"r²SCAN": 1.8, "PBEsol": 1.82, "RPBE": 1.8, "optB86b-vdW": 1.83}, "directions": "That barrier is for travel in all three dimensions.", "agreement": "r²SCAN, PBEsol, RPBE and optB86b-vdW put the migration barrier from 0.24 to 0.39 eV, a spread of 38% of r²SCAN's value."}, "rates": {"about": "Each is log₁₀ of a rate in s⁻¹, as ν exp(−E/kT) with that functional's energy. ν is 4.4 THz, the frequency in a sine-shaped well of the limiting hop's r²SCAN height, length and mass. That leaves out the entropy and the number of equivalent hops, which can add two or more decades, and an error of 0.1 eV is 0.75 decades at 400 °C. Where the barrier is under a few kT, this law doesn't hold.", "one interstitial's passages over the highest saddle": {"100 °C": {"r²SCAN": 7.4, "PBEsol": 8.4, "RPBE": 9.4, "optB86b-vdW": 8.7}, "400 °C": {"r²SCAN": 9.7, "PBEsol": 10.3, "RPBE": 10.8, "optB86b-vdW": 10.4}, "800 °C": {"r²SCAN": 10.8, "PBEsol": 11.2, "RPBE": 11.5, "optB86b-vdW": 11.3}}}, "the lowest form, in r²SCAN": {"form": "The guest lies off the sites, 0.9 Å from the nearest. Empty or shared site: Ti (0.9 Å from the guest). An atom of Ti (2.4 Å from the guest) lies off the sites, 2.1 Å from an atom of Ti.", "guest's nearest atoms' distances, Å": {"Ti": [2.35, 2.38, 2.48, 2.7, 2.7, 2.84, 2.86, 2.86]}, "guest's moment, μB": 0.0, "relaxation volume, Å³": 16.1, "atoms around the guest (x y z from it, Å)": "Ti -0.88 -2.18 -0.01; Ti 0.90 2.20 0.00; Ti 2.43 -0.49 0.00; Ti -0.72 1.12 2.35; Ti -0.72 1.12 -2.35; Ti -2.12 1.88 0.00; Ti 0.79 -1.45 2.33; Ti 0.79 -1.45 -2.34; Ti 2.23 1.14 2.29; Ti 2.24 1.14 -2.29; Ti 1.15 -3.24 -0.01; Ti -2.16 -1.36 2.36; Ti -2.16 -1.37 -2.37"}, "the highest saddle, in r²SCAN": {"on a hop in which": "an atom of Ti moves 0.78 Å", "that atom's nearest atoms' distances, Å": {"Ir": [2.35], "Ti": [2.46, 2.46, 2.62, 2.62, 2.97, 2.97, 3.0, 3.0]}, "guest's nearest atoms' distances, Å": {"Ti": [2.3, 2.35, 2.54, 2.54, 2.61, 2.61]}, "guest's moment, μB": 0.0, "relaxation volume, Å³": 18.0, "atoms around the guest (x y z from it, Å)": "Ti 1.14 -0.66 1.89; Ti -1.62 0.93 -1.43; Ti 2.35 0.41 -0.89; Ti 0.82 -2.24 -0.89; Ti -0.74 2.15 1.29; Ti -2.23 -0.44 1.29; Ti 0.57 -0.33 -2.99; Ti -2.09 -2.00 -1.04; Ti 0.69 2.81 -1.04; Ti -0.68 -2.91 1.40; Ti 2.18 2.04 1.40"}, "path": {"about": "Energies here are r²SCAN's with the quicker settings, over form A, which is the lowest with the final ones. These hops can be repeated without end, and each round advances the guest by 2.32 Å along [0 0 1] on average.", "forms": {"A": {"energy, eV": 0.0, "form": "The guest lies off the sites, 0.9 Å from the nearest. Empty or shared site: Ti (0.9 Å from the guest). An atom of Ti (2.4 Å from the guest) lies off the sites, 2.1 Å from an atom of Ti."}, "B": {"energy, eV": 0.22, "form": "The guest lies off the sites, 1.07 Å from the nearest. Empty or shared site: Ti (1.1 Å from the guest). An atom of Ti (2.4 Å from the guest) lies off the sites, 2.24 Å from an atom of Ti."}, "C": {"energy, eV": 0.35, "form": "The guest lies off the sites, 1.36 Å from the nearest. Empty or shared sites: Ti (1.4 Å from the guest), Ti (1.5 Å from the guest). An atom of Ti lies off the sites, 2.34 Å from the guest. An atom of Ti lies off the sites, 2.31 Å from the guest."}}, "hops": [{"from": "A", "to": "B", "in which": "the guest moves 1.02 Å", "top, eV": 0.29}, {"from": "B", "to": "C", "in which": "an atom of Ti moves 0.78 Å", "top, eV": 0.35}, {"from": "C", "to": "B", "in which": "an atom of Ti moves 0.78 Å", "top, eV": 0.35}, {"from": "B", "to": "A", "in which": "the guest moves 1.02 Å", "top, eV": 0.29}]}, "run_times": ["r²SCAN relaxation of the perfect supercell, in our DFT code (96 atoms): 96 s on 16 vCPUs (AMD EPYC).", "r²SCAN single points at the full cutoff, on the fine mesh with a search for lower electronic states, and on the coarse mesh, in our DFT code, 5 runs (96 to 97 atoms): 39 to 80 s each on one H100.", "single points in PBEsol, RPBE, optB86b-vdW, in our DFT code, 2 runs (96 to 97 atoms): 17 to 51 s each on one H100.", "relaxations of a reference crystal or molecule in each functional, in our DFT code, 4 runs (1 to 2 atoms): 8 to 19 s each on 8 vCPUs (AMD EPYC).", "a search for forms and paths with the learned potential PET-OMat-S 1.0, which only proposes structures (97 atoms): 517 s on 8 vCPUs (AMD EPYC).", "a stretch of the search for the lowest path, which is many r²SCAN relaxations and elastic bands, in our DFT code (97 atoms): 339 s on one H100."]}